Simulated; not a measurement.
{"formula": "Ag7PbP3S12", "space_group": "P2_1/c", "property": "the gap and the moments in a hybrid functional", "method": {"name": "a hybrid functional, starting from the crystal as relaxed in r²SCAN", "program": "dft", "settings": {"hybrid": "PBE0"}, "run_in": "PBE0", "as_run": ["The DFT code calculated the crystal as relaxed in r²SCAN, with no atom moved, in PBE0, which has 25% exact exchange at every range, with the rest of exchange and correlation from PBE."], "in_general": "Bands and any moments are made self-consistent in the hybrid from the ground state's magnetic order, with atoms held and without spin–orbit coupling. The less a crystal screens, the more exact exchange it needs. In our tests against 125 nonmagnetic solids' measured gaps, HSE06 was mostly nearer where PBE0 gave under 5 eV, which averaged 0.5 too wide. PBE0 was nearer above. Beyond 6.5 eV both fell short. The DFT code gives the levels and the moments, and our own scripts find the band edges among them.", "caveats": ["Spin–orbit coupling, which is left out, may narrow this gap. In our tests on 186 insulators with lead, pooled over methods from PBE and r²SCAN to hybrids and G₀W₀, it took 0.3 eV off the gap in the median, and up to 1.4."]}, "notes": ["The DFT code calculated the crystal as relaxed in r²SCAN, with no atom moved, in PBE0, which has 25% exact exchange at every range, with the rest of exchange and correlation from PBE."], "values": {"band_gap_by_PBE0_in_eV": 3.34}, "structure": {"cell": {"a": 10.866, "b": 9.927, "c": 21.347, "beta": 118.97}, "sites": [["Ag", "4e", 0.0213, 0.1072, 0.4258], ["Ag", "4e", 0.0361, 0.6094, 0.5681], ["Ag", "4e", 0.3239, 0.1137, 0.2434], ["Ag", "4e", 0.3332, 0.7075, 0.0838], ["Ag", "4e", 0.356, 0.6378, 0.916], ["Ag", "4e", 0.3821, 0.5143, 0.5302], ["Ag", "4e", 0.3841, 0.1026, 0.7549], ["Pb", "4e", 0.0722, 0.5371, 0.2865], ["P", "4e", 0.0282, 0.7447, 0.4172], ["P", "4e", 0.3135, 0.7476, 0.7311], ["P", "4e", 0.3342, 0.2489, 0.4052], ["S", "4e", 0.0852, 0.2468, 0.6923], ["S", "4e", 0.1083, 0.2467, 0.0433], ["S", "4e", 0.1207, 0.2358, 0.3521], ["S", "4e", 0.1408, 0.5637, 0.4355], ["S", "4e", 0.1756, 0.6041, 0.9597], ["S", "4e", 0.1995, 0.7117, 0.7831], ["S", "4e", 0.241, 0.5824, 0.1673], ["S", "4e", 0.2848, 0.5898, 0.6609], ["S", "4e", 0.3802, 0.0683, 0.871], ["S", "4e", 0.4095, 0.2449, 0.0131], ["S", "4e", 0.4271, 0.0943, 0.3783], ["S", "4e", 0.48, 0.2404, 0.1949]], "relaxed_in": "r²SCAN", "starting_structure": "a measured one from the Crystallography Open Database"}, "notes_on_the_results": {"notes": ["Band gap (PBE0): 3.34 eV, direct, at the zone-boundary point k = (0.5, 0, 0). The valence bands are as high at Γ, to within 0.01 eV. Spin–orbit coupling, which is left out, may narrow this gap. In our tests on 186 insulators with lead, pooled over methods from PBE and r²SCAN to hybrids and G₀W₀, it took 0.3 eV off the gap in the median, and up to 1.4. r²SCAN's own gap is 2.03 eV, and direct. Here k is in the reciprocal axes of the conventional cell."]}, "run_times": {"this_calculation": ["PBE0 single point with band energies (92 atoms, 4 k-points, bands at 2 k-points): 3.9 min on 32 vCPUs (AMD EPYC)."]}}